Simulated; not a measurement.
{"step": "CCH2CH2CHCCH2CHC* + O* → CCH2CH2CCCH2CHC* + OH*", "face": "Ir(211)", "about": "Part of a network of reactions for the thermal atomic layer deposition of Ir on itself. The slab was cut from the crystal at rev-vdW-DF2's lattice (a = 3.859 Å), and is 8.5 Å thick, with its lowest 50% of atoms held. It has (111) terraces three atoms wide, between (100) steps. In rev-vdW-DF2's tests of this slab with Cl, CO and an adatom, a finer k-mesh than the energies' moved an energy of adsorption by up to 0.008 eV (0.4%), a wider cell (where the site was the same) by 0.009 eV (0.5%), and more held layers by 0.02 eV (1.2%), where the percentages are of those energies' mean size.", "method": "Plane-wave PAW DFT in our DFT code. rev-vdW-DF2 made the structures and vibrations, from starts that learned potentials proposed, and r²SCAN+rVV10, optB88-vdW and RPBE are single points on those structures. optB88-vdW is close kin to rev-vdW-DF2, so their agreement shows little, and RPBE has no dispersion, so it binds large fragments too weakly. A star marks what is adsorbed. Each fragment is alone in its cell on a clean face, where a film that grows is crowded and rough. Energies are electronic, with no zero-point energy unless they say so. The slab is Ir72, with its lowest 36 atoms held, in a cell of 1.09 nm² by 25 Å, with a dipole correction. Its k-mesh is 2×2 shifted for structures and 3×3 shifted for energies, which are extrapolated from a Gaussian smearing of 0.2 eV. Each energy had a search for lower electronic states. rev-vdW-DF2's also tested for a magnet, and the other methods have spin only where it found one. Wavenumbers are with the slab held still, so by the reduced mass the stretch of a bond to one of its atoms is too low, by up to about half where that atom is much the lighter. Reactants and products are each at their lowest found, and apart, from runs that aren't among those timed here. Atoms count as bonded within 1.22 times the sum of their covalent radii plus 0.1 Å, and hollows of different stacking aren't told apart.", "search": "The learned potential PET-MAD began 18 scans and 40 guesses with the bonds half made, and refined the lowest, which it also tried at 24 other places. Another learned potential climbed from 32 copies of the lowest tops. DFT tried 3 of the lowest paths, and a lower one may exist. Moves between sites and conformers are taken to be faster than the step. One calculator jumped between all these structures, which is the likely cause of any warning on its trajectory's energy.", "known_errors": ["Against 15 barriers of small molecules on Ru, Rh, Ir and NiAl, derived from measurements (three are those of functionals that match molecular beams, one of them RPBE), the mean absolute error was 0.41 eV (46% of the mean size) in rev-vdW-DF2, 0.50 (55%) in r²SCAN+rVV10, 0.35 (39%) in optB88-vdW and 0.16 (18%) in RPBE. On average rev-vdW-DF2 put the 7 from the gas 0.56 eV (77%) too low, the 5 splittings on the surface 0.29 eV (31%) too low and the 3 recombinations 0.28 eV (22%) too high. In rev-vdW-DF2, 29 differences between them of over 0.2 eV (0.87 on average) were 58% off, and 86% had the right sign. So rev-vdW-DF2 missed our pass mark (0.2 eV and 25%, with differences under 50% off and 85% right in sign). RPBE met it. Trends between faces are barely tested. No measured case had a halogen, a precursor or a large ligand, or was on Mo or a silicide.", "A random 162 steps were searched again on PET-MAD alone, about three times as hard and from another seed. In rev-vdW-DF2 its top was over 0.1 eV lower (about 14% of a typical barrier) in 24, and that much higher in 11. Only 10 of the lower ones were converged saddles that lead to the products, and those were at most 0.5 eV lower.", "As a test of the program alone, VASP made r²SCAN+rVV10 single points on the same structures for 1099 steps of smaller fragments without spin. Its barriers differed from our DFT code's by a mean 0.004 eV (0.6% of their mean size), and by at most 0.03."], "outcome": "The top is a saddle that was converged on DFT's forces, with a negative curvature along its mode. DFT relaxations from its two sides gave the structures before and after it. Those could stop at 0.05 eV/Å, so either may be a shelf and no true minimum.", "top_above_the_reactants_eV": {"rev-vdW-DF2": 1.38, "r²SCAN+rVV10": 1.47, "optB88-vdW": 1.42, "RPBE": 1.53, "range": "0.15 eV, 10% of their mean size (0.09 eV without RPBE)"}, "reaction_energy_eV": {"rev-vdW-DF2": -0.34, "r²SCAN+rVV10": -0.41, "optB88-vdW": -0.31, "RPBE": -0.52, "range": "0.21 eV, 53% of their mean size (0.10 eV without RPBE)", "signs": "agree"}, "rates": {"about": "By transition-state theory, at kT/h over the highest in free energy of the top and the two sides, with no tunnelling, diffusion or count of equivalent paths. Where two fragments meet, a constant is per site, and is to be multiplied by both coverages. The adsorbate's atoms vibrate harmonically on a rigid slab, with imaginary modes and those under 50 cm⁻¹ raised to that, which understates the entropy of what is loosely bound.", "°C": [200, 300, 400], "forward": {"rev-vdW-DF2_zero_point_change_to_the_top_eV": -0.17, "rev-vdW-DF2_prefactor_over_the_top_at_300_°C_per_s": "7.2e+12", "log10_rate_constant_per_s": {"rev-vdW-DF2": [-0.1, 2.2, 3.9], "r²SCAN+rVV10": [-1.1, 1.4, 3.2], "optB88-vdW": [-0.5, 1.8, 3.5], "RPBE": [-1.7, 0.9, 2.7], "range": [1.6, 1.3, 1.2], "range_without_RPBE": [1.0, 0.8, 0.7]}}, "backward": {"rev-vdW-DF2_zero_point_change_to_the_top_eV": -0.15, "rev-vdW-DF2_prefactor_over_the_top_at_300_°C_per_s": "1.9e+12", "log10_rate_constant_per_s": {"rev-vdW-DF2": [-4.4, -1.4, 0.6], "r²SCAN+rVV10": [-6.1, -2.9, -0.6], "optB88-vdW": [-4.5, -1.5, 0.6], "RPBE": [-7.9, -4.4, -1.9], "range": [3.5, 3.0, 2.5], "range_without_RPBE": [1.7, 1.5, 1.2]}}}, "in_rev-vdW-DF2": {"apart": {"CCH2CH2CHCCH2CHC*": "C to 3 Ir (×2); C to 1 Ir (×2); C to 2 Ir", "O*": "O to 2 Ir", "CCH2CH2CCCH2CHC*": "C to 3 Ir; C to 1 Ir; C to 2 Ir (×3)", "OH*": "O to 2 Ir"}, "along_the_path": {"before": {"eV_against_the_top_on_the_structures_mesh": -0.88, "parting_C8–H9_Å": 1.11, "forming_H9–O17_Å": 2.42, "bonded": "C to 3 Ir; C to 1 Ir (×2); C to 2 Ir (×2); O to 2 Ir"}, "top": {"eV_against_the_top_on_the_structures_mesh": 0.0, "parting_C8–H9_Å": 1.38, "forming_H9–O17_Å": 1.3, "bonded": "C to 3 Ir; C to 1 Ir (×2); C to 2 Ir (×2); O to 2 Ir"}, "after": {"eV_against_the_top_on_the_structures_mesh": -1.11, "parting_C8–H9_Å": 2.97, "forming_H9–O17_Å": 0.98, "bonded": "C to 3 Ir; C to 1 Ir; C to 2 Ir (×3); O to 2 Ir"}}, "at_the_top": {"bonds_to_the_slab_Å": {"C1–Ir(s)": [2.02, 2.03, 2.05], "C2–Ir(s)": [2.17], "C7–Ir(s)": [2.1, 2.12], "C8–Ir(s)": [2.14], "C16–Ir(s)": [1.92, 1.95], "O17–Ir(s)": [1.96, 2.09]}, "own_bonds_Å": {"C1–C2": 1.43, "C2–C4": 1.52, "C4–C7": 1.52, "C7–C8": 1.44, "C8–H9": 1.38, "C8–C10": 1.51, "C10–C13": 1.53, "C13–C16": 1.49}, "bader_charge_e": -1.38, "bader_charges_e": {"C1": -0.41, "C2": -0.07, "C4": 0.06, "C7": -0.22, "C8": -0.24, "C10": 0.05, "C13": 0.05, "C16": -0.33, "O17": -0.83}, "work_function_eV": {"clean": 5.53, "with_it": 4.64}, "d_band_centre_of_the_bonded_atoms_when_clean_eV": -2.04, "largest_move_of_a_slab_atom_Å": 0.19, "wavenumbers_cm-1": "1603i 133 159 185 246 255 295 317 331 363 388 404 417 442 495 511 534 552 594 612 645 793 823 852 862 923 964 1013 1049 1064 1130 1153 1161 1180 1194 1208 1260 1291 1312 1321 1369 1381 1387 1396 2882 2890 2901 2919 2929 2947 3016", "structure_Å": "C1 0.00 0.00 0.99; C2 -0.56 0.90 1.96; H3 0.13 1.25 2.73; C4 -2.04 1.00 2.32; H5 -2.13 1.63 3.23; H6 -2.44 0.00 2.58; C7 -2.91 1.61 1.23; C8 -4.34 1.76 1.34; H9 -4.27 3.08 1.71; C10 -5.04 0.78 2.26; H11 -4.75 1.06 3.29; H12 -4.63 -0.23 2.09; C13 -6.56 0.70 2.20; H14 -7.01 1.70 2.09; H15 -6.94 0.29 3.15; C16 -7.10 -0.20 1.15; O17 -3.64 4.21 1.55; Ir(s) -0.69 -0.97 -0.64; Ir(s) -0.24 1.78 0.01; Ir(s) -8.73 -0.08 0.14; Ir(s) -2.77 0.77 -0.68; Ir(s) -2.39 3.34 0.12; Ir(s) -4.91 2.47 -0.60; Ir(s) -6.60 -1.76 0.10; Ir(s) -4.57 5.14 0.10"}}, "run_times": ["a search for a fragment's poses with the learned potential PET-MAD (88 atoms): 834 s on 16 vCPUs (AMD EPYC).", "a search for a step's saddles with the learned potential PET-MAD (89 atoms): 634 s on 16 vCPUs (AMD EPYC).", "rev-vdW-DF2 search for a saddle and its ends in our DFT code, with the learned potential PET-MAD choosing the steps, 2 runs (89 atoms): 421 to 1,206 s each on 16 vCPUs (AMD EPYC, Intel Xeon).", "rev-vdW-DF2 relaxation of a slab in our DFT code (72 atoms): 37 s on 16 vCPUs (AMD EPYC).", "rev-vdW-DF2 single point on a slab in our DFT code, with a search for lower electronic states, 3 runs (72 to 89 atoms): 23 to 459 s each on 16 vCPUs (AMD EPYC).", "r²SCAN+rVV10 single point on a slab in our DFT code, with a search for lower electronic states, 2 runs (72 to 89 atoms): 120 to 203 s each on 16 vCPUs (AMD EPYC).", "optB88-vdW single point on a slab in our DFT code, with a search for lower electronic states, 2 runs (72 to 89 atoms): 48 to 75 s each on 16 vCPUs (AMD EPYC).", "RPBE single point on a slab in our DFT code, with a search for lower electronic states, 2 runs (72 to 89 atoms): 37 to 137 s each on 16 vCPUs (AMD EPYC, Intel Xeon).", "searches for saddles and their ends with a learned potential, and not DFT (89 atoms): 26 s on one shared H100.", "rev-vdW-DF2 force constants of an adsorbate by finite differences in our DFT code, 3 runs (89 atoms): 808 to 2,731 s each on 16 vCPUs (Intel Xeon)."]}